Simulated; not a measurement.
{"formula": "Ba3Fe2SnO9", "space_group": "P-3m1", "property": "magnetic ground state among collinear orders", "method": {"name": "r²SCAN+U (U = 2.5 eV on Fe)", "program": "dft", "known_error": "On oxides and halides with a U in our tests, it told rightly whether a magnet has a net moment or is an antiferromagnet in 158 of 184, missed measured ordered moments by 0.3 μB on average, and gave an order to 10 of 11 that really have none. Its competing phases and elements may have used one too. Put on one zero, their energies agreed within 0.13 meV per atom in nine of ten, but about one magnetic run in fifty ended in another state."}, "notes": ["The moments are spins alone, and a site's is that within a sphere whose radius is about 0.4 of its atom's shortest bond.", "A label such as O1 counts that element's sites, in the structure's order.", "The values with spin–orbit coupling rest on a further run, with no atom moved and the spins started along c. All the others leave it out.", "The polarisation is averaged over about 0.1 eV.", "Moments that are too large can reverse the polarisation's sign, as they do in iron."], "caution": "Some of these results are doubtful; see the notes after them.", "values": {"magnetic_order": "ferromagnetic", "kind_of_order_is_decided_in_this_method": true, "net_moment_μB_per_formula_unit": 8.08, "magnetisation_T": 0.48, "site_moments_μB": {"Fe": 3.61, "O1": -0.04, "O2": 0.05}, "spin_polarisation_at_fermi_level_percent": 18, "with_spin_orbit": {"sizes_of_spin_moments_μB": {"Fe": 3.61}, "net_spin_moment_μB_per_formula_unit": 8.15}, "without_it_on_the_same_k_points": {"sizes_of_spin_moments_μB": {"Fe": 3.61}, "net_spin_moment_μB_per_formula_unit": 8.16}, "list_of_orders": [{"order": "parallel spins", "energy_meV_per_magnetic_atom": 0}, {"order": "spins opposed in none of the Fe–Fe pairs at 4.01 Å and 1/3 at 5.70 Å", "energy_meV_per_magnetic_atom": 10.9}, {"order": "spins opposed in 1/6 of the Fe–Fe pairs at 4.01 Å and 1/3 at 5.70 Å", "energy_meV_per_magnetic_atom": 45}, {"order": "spins opposed in 1/3 of the Fe–Fe pairs at 4.01 Å and 5/9 at 5.70 Å", "energy_meV_per_magnetic_atom": 91}, {"order": "spins opposed in all of the Fe–Fe pairs at 4.01 Å and none at 5.70 Å", "energy_meV_per_magnetic_atom": 278}]}, "structure": {"cell": {"a": 5.692, "c": 6.957}, "sites": [["Ba", "1a", 0, 0, 0], ["Ba", "2d", "1/3", "2/3", 0.3288], ["Fe", "2d", "1/3", "2/3", 0.8351], ["Sn", "1b", 0, 0, 0.5], ["O", "3e", 0.5, 0, 0], ["O", "6i", 0.1706, 0.8294, 0.6725]], "relaxed_in": "r²SCAN+U (U = 2.5 eV on Fe)", "starting_structure": "a calculated one from the Alexandria database"}, "ground_state": {"method": "r²SCAN+U", "program": "dft", "energy_above_hull_meV_per_atom": 51}, "notes_on_the_results": {"notes": ["By their coarse meshes of k-points, the list's energies can be several meV off.", "The pairs that O bridges at over 140° are Fe–O–Fe at 4.01 Å (180°).", "This is the lowest state found from ten collinear starts. The list's distances and energies, per Fe, are from rougher runs with fewer k-points, on the structure relaxed from parallel spins. With the two compared states relaxed and with the full k-points, the best other state lies 15.9 meV per Fe higher. The list leaves out further states, from +105 up.", "The electrons with a U may settle in several states, and this is the lowest that a search found in this cell.", "The ground state's Fermi level lies about 1.4 eV below a gap of about 0.4 eV, with 2 holes between them for every 15 atoms. The minority spin has a gap of 1.76 eV, with the Fermi level within 0.05 eV of its lower edge.", "The crystal comes out as a metal with its U, which suits insulators: a U favours moments, and an order of charges or orbitals that would open a gap can be missed."]}}